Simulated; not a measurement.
{"formula": "VPt8", "space_group": "I4/mmm", "property": "magnetic ground state among collinear orders", "method": {"name": "r²SCAN", "program": "dft", "known_error": "On metals of V to Ni other than oxides and halides in our tests, it told rightly whether a magnet has a net moment or is an antiferromagnet in 82 of 96, made strong magnets' net moments 14% too large on average, and gave moments to 13 of 22 that have no magnetic order. Its competing phases and elements may have used one too. Put on one zero, their energies agreed within 0.13 meV per atom in nine of ten, but about one magnetic run in fifty ended in another state."}, "notes": ["The moments are spins alone, and a site's is that within a sphere whose radius is about 0.4 of its atom's shortest bond.", "A label such as Pt1 counts that element's sites, in the structure's order.", "The polarisation is averaged over about 0.1 eV.", "Moments that are too large can reverse the polarisation's sign, as they do in iron.", "In our tests r²SCAN made most magnetic metals' net moments too large, a few by over half. A weak moment can be several times too large, and even a large one may not be real."], "caution": "Some of these results are doubtful; see the notes after them.", "structure": {"cell": {"a": 8.335, "c": 3.881}, "sites": [["V", "2a", 0, 0, 0], ["Pt", "8h", 0.3393, 0.3393, 0], ["Pt", "8i", 0.3283, 0, 0]], "relaxed_in": "r²SCAN", "starting_structure": "a calculated one from the Materials Project"}, "values": {"magnetic_order": "ferromagnetic", "kind_of_order_is_decided_in_this_method": false, "net_moment_μB_per_formula_unit": 0.15, "magnetisation_T": 0.013, "site_moments_μB": {"V": 0.58, "Pt1": -0.06, "Pt2": -0.06}, "spin_polarisation_at_fermi_level_percent": 13, "list_of_orders": [{"order": "parallel spins", "energy_meV_per_magnetic_atom": 0}, {"order": "spins opposed in all of the V–V pairs at 3.89 Å and half at 6.20 Å", "energy_meV_per_magnetic_atom": 0.3}, {"order": "spins opposed in none of the V–V pairs at 3.89 Å and all at 6.20 Å", "energy_meV_per_magnetic_atom": 2.4}, {"order": "spins opposed in none of the V–V pairs at 3.89 Å and half at 6.20 Å (0.4 μB on V)", "energy_meV_per_magnetic_atom": 4.1}]}, "ground_state": {"method": "r²SCAN", "program": "dft", "energy_above_hull_meV_per_atom": 0}, "notes_on_the_results": {"notes": ["By their coarse meshes of k-points, the list's energies can be several meV off.", "The magnetic order is undecided, since the lowest states are too close to rank with confidence. The values are for one of them. DFT often gives a metal weak moments that the real one lacks, so this one's may not be real.", "This is the lowest state found from five collinear starts. The list's distances and energies, per V, are from rougher runs with fewer k-points, on the structure relaxed from parallel spins. With the two compared states relaxed and with the full k-points, the best other state lies 1.5 meV per V higher. The list leaves out the state without moments, which lies at +4.4.", "Its bands and formation energy have no values with spin–orbit coupling, since the further runs for that didn't find the crystal's magnetic state again.", "Their spin moments in μB with the coupling, and in brackets without it, are: V 0.21 (0.00), net 0.09 (0.00) per formula unit."]}}